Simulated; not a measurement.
{"formula": "Ge", "space_group": "Fd-3m", "property": "relaxed structure and ground state", "method": {"name": "revPBE", "program": "dft", "in_general": "The crystal is relaxed with density functional theory in a plane-wave PAW code, using revPBE, a GGA functional, with spin. DFT starts from a learned potential's guess (PET-MAD or PET-OMat) where that lies near the starting structure, and from the starting structure too where the guess goes far. A few collinear magnetic orders are tried wherever a moment survives, and the relaxation keeps the starting symmetry unless such an order lowers it. All this is at 0 K, for perfectly ordered crystals, without zero-point energy, spin–orbit coupling, a Hubbard U or long-range dispersion forces."}, "structure": {"origin_choice": 2, "cell": {"a": 5.801}, "sites": [["Ge", "8a", 0.125, 0.125, 0.125]], "relaxed_in": "revPBE", "starting_structure": "a measured one from the Crystallography Open Database", "before_relaxation": {"space_group": "Fd-3m", "origin_choice": 2, "cell": {"a": 5.658}, "sites": [["Ge", "8a", 0.125, 0.125, 0.125]]}}, "values": {"volume_Å3_per_atom": 24.4, "density_g_per_cm3": 4.94, "formation_energy_eV_per_atom": 0.0, "band_gap_eV": 0.0, "magnetic_order": "none"}, "measured": ["Measured at 298 K: a = 5.658 Å (Hom et al., Journal of Applied Crystallography, 1975; COD 9011999). The relaxed volume is 7.8% larger."], "notes_on_the_results": {"notes": ["Relaxed Ge: space group Fd-3m, 2 atoms in the primitive cell, 24.40 Å³ per atom, 4.94 g/cm³", "Neighbours: Ge has 4 Ge at 2.51 Å [tetrahedron].", "Formation energy: 0.000 eV per atom, from Ge (space group Fd-3m).", "Magnetism: no moments survive from a start with parallel spins.", "Band gap (revPBE): none, or under 0.05 eV, as the valence and conduction bands touch or nearly do. The density of states at the Fermi level, averaged over about 0.1 eV, is under 0.02 per eV per atom."]}, "run_times": {"this_calculation": ["revPBE single point (2 atoms, 6×6×6 k-mesh, spin-polarised): 1 s on 4 vCPUs (Intel Xeon).", "revPBE relaxation, 2 runs (2 atoms): 4 s (2,000 k-points, 5 steps) and 6 s (16×16×16 k-mesh, 4 steps) on 4 vCPUs (Intel Xeon).", "revPBE single point with band energies, 3 runs (2 atoms, 1,024 k-points): from 1 s (bands at 9 k-points) to 4 s (bands at 467 k-points) on 4 vCPUs (Intel Xeon), summing to 7 s.", "Together these used 72 vCPU-seconds."]}}